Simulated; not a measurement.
{"formula": "SrZnPF", "space_group": "P4/nmm", "property": "Raman spectrum", "method": {"name": "harmonic modes at Γ, from force constants, Born charges and Raman tensors by perturbation theory in r²SCAN, with Placzek's formula for a powder's areas at 532 nm and 300 K, off resonance", "program": "The DFT code, with our own scripts for the modes, their symmetries and their areas", "known_error": "In our tests on 40 insulators, half of 110 measured Raman lines were met within 1.4%, and nine in ten within 7%; the line of largest area was the one that is measured strongest in 8 of 10 crystals (whose spectra we took from memory), and no efficiency was set against a measured one."}, "notes": ["Strongest means of largest area. Widths aren't calculated, and a narrow line may stand taller.", "Only a few kinds of bond are examined in naming a mode's motion, so it may also stretch others.", "The remaining notes are on the crystal's structure and ground state.", "The gap in r²SCAN is typically 20 to 30% too narrow, by our tests."], "caution": "Some of these results are doubtful; see the notes after them.", "structure": {"origin_choice": 2, "cell": {"a": 4.013, "c": 9.014}, "sites": [["Sr", "2c", 0.25, 0.25, 0.3412], ["Zn", "2a", 0.75, 0.25, 0], ["P", "2c", 0.25, 0.25, 0.8392], ["F", "2b", 0.75, 0.25, 0.5]], "relaxed_in": "r²SCAN", "starting_structure": "a measured one from the Crystallography Open Database"}, "values": {"lines_allowed_by_symmetry": 8, "strongest_line_cm-1": 234, "strongest_line_percent_of_area": 28, "strongest_line_efficiency_1e-9_per_cm_per_sr": 200, "total_efficiency_1e-9_per_cm_per_sr": 730, "lines": [{"frequency_cm-1": 106, "symmetry": "Eg", "area_percent_of_strongest": 14, "kinetic_energy_and_motion": "Sr 82%"}, {"frequency_cm-1": 130, "symmetry": "B1g", "area_percent_of_strongest": 73, "kinetic_energy_and_motion": "Zn 100%"}, {"frequency_cm-1": 131, "symmetry": "Eg", "area_percent_of_strongest": 50, "kinetic_energy_and_motion": "Zn 68%, P 18%"}, {"frequency_cm-1": 179, "symmetry": "A1g", "area_percent_of_strongest": 46, "kinetic_energy_and_motion": "Sr 98%"}, {"frequency_cm-1": 234, "symmetry": "B1g", "area_percent_of_strongest": 100, "kinetic_energy_and_motion": "F 100%; stretches Sr–F"}, {"frequency_cm-1": 240, "symmetry": "Eg", "area_percent_of_strongest": 54, "kinetic_energy_and_motion": "P 75%, Zn 24%; stretches Zn–P"}, {"frequency_cm-1": 303, "symmetry": "A1g", "area_percent_of_strongest": 20, "kinetic_energy_and_motion": "P 98%; stretches Zn–P"}, {"frequency_cm-1": 312, "symmetry": "Eg", "area_percent_of_strongest": 6, "kinetic_energy_and_motion": "F 97%; stretches Sr–F"}], "optical_modes_by_where_symmetry_allows_them": {"Raman": "2A1g + 2B1g + 4Eg", "infrared": "3A2u + 3Eu"}, "mean_electronic_permittivity": 6.24}, "ground_state": {"method": "r²SCAN", "program": "dft", "energy_above_hull_meV_per_atom": 0, "magnetic_order": "none"}, "notes_on_the_results": {"notes": ["The line at 130 cm⁻¹ is 73% as strong as the strongest, so the calculation's error could make them change places.", "In the vibration at 234 cm⁻¹, with the largest move of an atom taken as 0.1 Å, the first-order changes of length include −0.06 to +0.06 Å for Sr–F (2.46 Å long).", "With a least direct gap of only 1.19 eV in r²SCAN, the Raman strengths are rough, and in our test a gap of 1.2 eV gave ZnO the wrong strongest line. They grow fast as a gap narrows, so any error in the gap shows in them, and a laser of 2.33 eV that is near the real gap, or above it, gives other strengths, by resonance.", "A separate calculation of its harmonic spectrum, by frozen waves, found no imaginary mode at its own wavevectors."]}, "run_times": {"this_property": ["r²SCAN DFPT Γ-point phonons, permittivity and Born charges with their ground state (8 atoms, 144 k-points, 1,152-point k-mesh for the density and further k-points of its own for the field's response): 47 s on 16 vCPUs (AMD EPYC).", "r²SCAN DFPT Raman tensors and χ⁽²⁾ with their ground state (8 atoms, 108 k-points, 1,014-point k-mesh for the density and further k-points of its own for the field's response): 2.5 min on 16 vCPUs (AMD EPYC).", "Together these used 53 vCPU-minutes."]}}